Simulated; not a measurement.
{"formula": "As2Se3", "space_group": "C2/m", "property": "electronic permittivity and Born charges", "method": {"name": "HSE06 perturbation theory, with the ions held, on the structure from r²SCAN+rVV10", "program": "dft", "known_error": "In our tests of HSE06 on 19 crystals without moments, the electronic permittivity was typically 2% from the measured one, and at worst 35% too low."}, "notes": ["The structure's stability wasn't tested in HSE06.", "The remaining notes are on the crystal's structure and ground state.", "The measured crystal that matches it was made under high pressure, and may be only metastable at normal pressure.", "A real form can lie above another if it is made at high pressure or temperature. DFT can also misrank two forms, as r²SCAN puts rutile above anatase, and hcp Co above bcc."], "caution": "Some of these results are doubtful; see the notes after them.", "structure": {"cell": {"a": 13.679, "b": 3.734, "c": 9.502, "beta": 94.74}, "sites": [["As", "4i", 0.1154, 0, 0.4328], ["As", "4i", 0.2955, 0, 0.8623], ["Se", "4i", 0.1309, 0, 0.9661], ["Se", "4i", 0.2728, 0, 0.3346], ["Se", "4i", 0.4665, 0, 0.7111]], "relaxed_in": "r²SCAN+rVV10", "starting_structure": "a measured one from the Crystallography Open Database"}, "values": {"electronic_permittivity": null, "refractive_index": null, "principal_refractive_indices": null, "birefringence": null, "reflectance_below_the_gap": null, "electronic_polarisability_Å3_per_formula_unit": null, "electronic_permittivity_tensor": null, "born_charges_e": null}, "ground_state": {"method": "r²SCAN+rVV10", "program": "dft", "energy_above_hull_meV_per_atom": 14, "magnetic_order": "none"}, "notes_on_the_results": {"notes": ["The numbers that follow are only as calculated, and are too unsure to count as results. The response to a field didn't converge with the k-points of our usual mesh, and no finer one was run.", "Electronic permittivity ε∞, with the ions held: 18.09 along b, and from 8.98 to 15.19 in the plane of a and c, with a mean of 14.09. Well below the gap and above the vibrations, the mean gives a refractive index of 3.753, and the birefringence is 1.257.", "Born charges in e, as means over directions: As1 +2.99 (principal values +1.43, +3.40 and +4.15), As2 +5.42 (principal values +1.66, +6.67 and +7.92), Se1 −2.95 (principal values −4.40, −3.38 and −1.07), Se2 −3.24 (principal values −4.63, −4.30 and −0.80), Se3 −2.22 (principal values −3.04, −2.87 and −0.73).", "Where the gap without exact exchange is narrow or closed, as it is here, HSE06's electronic permittivity can be far off.", "The remaining notes are on the crystal's structure and ground state.", "The crystal lies 14 meV per atom above another structure of this formula, a measured one (COD 9011471) in space group P2_1/c, whose strongest bonds, judged by their lengths, form layers.", "At its size, the gap in r²SCAN+rVV10 is typically 20 to 40% too narrow, by our tests, and can be under half the real one."]}, "run_times": {"this_property": ["HSE06 single point (10 atoms, 40 k-points): 94 s on 16 vCPUs (Intel Xeon).", "HSE06 DFPT permittivity and Born charges with their ground state (10 atoms, 40 k-points): 36 min on 16 vCPUs (AMD EPYC).", "Together these used 10 vCPU-hours."]}}